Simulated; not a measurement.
{"formula": "K2S2O7", "space_group": "C2/c", "property": "infrared spectrum", "method": {"name": "r²SCAN, from the harmonic vibrations at Γ and the Born charges", "program": "dft", "known_error": "In our tests of r²SCAN on 200 measured infrared and Raman lines of 41 crystals, half of the frequencies were within 1.6% and nine in ten within 7%, soft ones worst, but no intensity was compared with a measurement."}, "notes": ["By symmetry, the optical modes are 16Ag + 17Bg, seen in Raman spectra alone; and 15Au + 15Bu, seen in infrared spectra alone.", "Only a few kinds of bond are examined in naming a mode's motion, so it may also stretch others.", "The lines are at their harmonic, transverse frequencies. Stability away from Γ wasn't calculated. Intensities are areas, averaged over directions and for a mole of the formula as it's written. A relative one has the largest as 100, and is null where symmetry forbids the line. Brackets give the direction of the field that is absorbed. Only the main shares of the kinetic energy are given.", "The remaining notes are on the crystal's structure and ground state.", "The gap in r²SCAN is typically 20 to 30% too narrow, by our tests."], "values": {"infrared_active_lines": 30, "strongest_line_cm-1": 1243, "its_intensity_km_per_mol": 1264, "total_intensity_km_per_mol": 4823, "highest_polar_longitudinal_frequency_cm-1": 1343, "lines": [{"frequency_cm-1": 39, "symmetry": "Bg", "relative_intensity": null, "raman_active": true, "kinetic_energy": "O 46%, K 38%, S 16%"}, {"frequency_cm-1": 63, "symmetry": "Bu (⊥ b)", "relative_intensity": 1, "raman_active": false, "kinetic_energy": "O 46%, K 38%, S 16%", "motion": "turns S₂O₇ groups"}, {"frequency_cm-1": 67, "symmetry": "Au (∥ b)", "relative_intensity": 0, "raman_active": false, "kinetic_energy": "O 76%, K 22%", "motion": "bends S₂O₇ groups"}, {"frequency_cm-1": 67, "symmetry": "Bg", "relative_intensity": null, "raman_active": true, "kinetic_energy": "O 51%, S 30%, K 20%", "motion": "shifts S₂O₇ groups"}, {"frequency_cm-1": 76, "symmetry": "Ag", "relative_intensity": null, "raman_active": true, "kinetic_energy": "K 44%, O 37%, S 20%"}, {"frequency_cm-1": 83, "symmetry": "Ag", "relative_intensity": null, "raman_active": true, "kinetic_energy": "O 80%, K 17%"}, {"frequency_cm-1": 86, "symmetry": "Bg", "relative_intensity": null, "raman_active": true, "kinetic_energy": "O 66%, S 26%", "motion": "shifts S₂O₇ groups"}, {"frequency_cm-1": 90, "symmetry": "Ag", "relative_intensity": null, "raman_active": true, "kinetic_energy": "O 53%, K 30%, S 17%"}, {"frequency_cm-1": 93, "symmetry": "Au (∥ b)", "relative_intensity": 2, "raman_active": false, "kinetic_energy": "O 46%, K 35%, S 18%"}, {"frequency_cm-1": 93, "symmetry": "Bu (⊥ b)", "relative_intensity": 2, "raman_active": false, "kinetic_energy": "O 79%, K 18%", "motion": "turns S₂O₇ groups"}, {"frequency_cm-1": 97, "symmetry": "Bg", "relative_intensity": null, "raman_active": true, "kinetic_energy": "O 55%, K 34%"}, {"frequency_cm-1": 116, "symmetry": "Ag", "relative_intensity": null, "raman_active": true, "kinetic_energy": "K 88%"}, {"frequency_cm-1": 117, "symmetry": "Bg", "relative_intensity": null, "raman_active": true, "kinetic_energy": "K 71%, O 25%"}, {"frequency_cm-1": 123, "symmetry": "Ag", "relative_intensity": null, "raman_active": true, "kinetic_energy": "K 50%, O 36%"}, {"frequency_cm-1": 124, "symmetry": "Au (∥ b)", "relative_intensity": 0, "raman_active": false, "kinetic_energy": "K 76%, O 19%"}, {"frequency_cm-1": 124, "symmetry": "Bu (⊥ b)", "relative_intensity": 7, "raman_active": false, "kinetic_energy": "K 70%, O 20%"}, {"frequency_cm-1": 135, "symmetry": "Bu (⊥ b)", "relative_intensity": 3, "raman_active": false, "kinetic_energy": "K 57%, O 35%"}, {"frequency_cm-1": 140, "symmetry": "Bg", "relative_intensity": null, "raman_active": true, "kinetic_energy": "O 58%, K 36%"}, {"frequency_cm-1": 145, "symmetry": "Au (∥ b)", "relative_intensity": 1, "raman_active": false, "kinetic_energy": "K 83%"}, {"frequency_cm-1": 160, "symmetry": "Bu (⊥ b)", "relative_intensity": 3, "raman_active": false, "kinetic_energy": "O 74%, K 22%", "motion": "bends S₂O₇ groups"}, {"frequency_cm-1": 160, "symmetry": "Au (∥ b)", "relative_intensity": 6, "raman_active": false, "kinetic_energy": "K 47%, O 42%"}, {"frequency_cm-1": 163, "symmetry": "Bg", "relative_intensity": null, "raman_active": true, "kinetic_energy": "K 50%, O 46%"}, {"frequency_cm-1": 171, "symmetry": "Bg", "relative_intensity": null, "raman_active": true, "kinetic_energy": "O 55%, K 42%"}, {"frequency_cm-1": 176, "symmetry": "Bu (⊥ b)", "relative_intensity": 3, "raman_active": false, "kinetic_energy": "O 63%, K 33%"}, {"frequency_cm-1": 178, "symmetry": "Ag", "relative_intensity": null, "raman_active": true, "kinetic_energy": "K 60%, O 33%"}, {"frequency_cm-1": 198, "symmetry": "Ag", "relative_intensity": null, "raman_active": true, "kinetic_energy": "O 80%", "motion": "bends S₂O₇ groups"}, {"frequency_cm-1": 206, "symmetry": "Au (∥ b)", "relative_intensity": 0, "raman_active": false, "kinetic_energy": "O 85%", "motion": "bends S₂O₇ groups"}, {"frequency_cm-1": 313, "symmetry": "Ag", "relative_intensity": null, "raman_active": true, "kinetic_energy": "O 92%", "motion": "bends S₂O₇ groups"}, {"frequency_cm-1": 315, "symmetry": "Au (∥ b)", "relative_intensity": 0, "raman_active": false, "kinetic_energy": "O 92%", "motion": "bends S₂O₇ groups"}, {"frequency_cm-1": 319, "symmetry": "Ag", "relative_intensity": null, "raman_active": true, "kinetic_energy": "O 83%, S 17%", "motion": "bends S₂O₇ groups"}, {"frequency_cm-1": 321, "symmetry": "Au (∥ b)", "relative_intensity": 0, "raman_active": false, "kinetic_energy": "O 85%, S 15%", "motion": "bends S₂O₇ groups"}, {"frequency_cm-1": 326, "symmetry": "Bg", "relative_intensity": null, "raman_active": true, "kinetic_energy": "O 89%", "motion": "bends S₂O₇ groups"}, {"frequency_cm-1": 331, "symmetry": "Bu (⊥ b)", "relative_intensity": 0, "raman_active": false, "kinetic_energy": "O 87%", "motion": "bends S₂O₇ groups"}, {"frequency_cm-1": 448, "symmetry": "Bg", "relative_intensity": null, "raman_active": true, "kinetic_energy": "O 99%", "motion": "bends S₂O₇ groups"}, {"frequency_cm-1": 455, "symmetry": "Bu (⊥ b)", "relative_intensity": 0, "raman_active": false, "kinetic_energy": "O 99%", "motion": "bends S₂O₇ groups"}, {"frequency_cm-1": 508, "symmetry": "Ag", "relative_intensity": null, "raman_active": true, "kinetic_energy": "O 95%", "motion": "bends S₂O₇ groups"}, {"frequency_cm-1": 513, "symmetry": "Au (∥ b)", "relative_intensity": 3, "raman_active": false, "kinetic_energy": "O 94%", "motion": "bends S₂O₇ groups"}, {"frequency_cm-1": 545, "symmetry": "Bu (⊥ b)", "relative_intensity": 57, "raman_active": false, "kinetic_energy": "O 53%, S 47%", "motion": "bends S₂O₇ groups"}, {"frequency_cm-1": 550, "symmetry": "Bg", "relative_intensity": null, "raman_active": true, "kinetic_energy": "O 81%, S 19%", "motion": "bends S₂O₇ groups"}, {"frequency_cm-1": 550, "symmetry": "Ag", "relative_intensity": null, "raman_active": true, "kinetic_energy": "O 78%, S 22%", "motion": "bends S₂O₇ groups"}, {"frequency_cm-1": 551, "symmetry": "Bu (⊥ b)", "relative_intensity": 11, "raman_active": false, "kinetic_energy": "O 73%, S 26%", "motion": "bends S₂O₇ groups"}, {"frequency_cm-1": 555, "symmetry": "Au (∥ b)", "relative_intensity": 0, "raman_active": false, "kinetic_energy": "O 79%, S 20%", "motion": "bends S₂O₇ groups"}, {"frequency_cm-1": 573, "symmetry": "Bg", "relative_intensity": null, "raman_active": true, "kinetic_energy": "O 52%, S 48%", "motion": "bends S₂O₇ groups"}, {"frequency_cm-1": 578, "symmetry": "Bu (⊥ b)", "relative_intensity": 7, "raman_active": false, "kinetic_energy": "O 80%, S 19%", "motion": "bends S₂O₇ groups"}, {"frequency_cm-1": 588, "symmetry": "Bg", "relative_intensity": null, "raman_active": true, "kinetic_energy": "O 79%, S 21%", "motion": "bends S₂O₇ groups"}, {"frequency_cm-1": 642, "symmetry": "Au (∥ b)", "relative_intensity": 0, "raman_active": false, "kinetic_energy": "O 75%, S 25%", "motion": "bends S₂O₇ groups"}, {"frequency_cm-1": 644, "symmetry": "Ag", "relative_intensity": null, "raman_active": true, "kinetic_energy": "O 77%, S 23%", "motion": "bends S₂O₇ groups"}, {"frequency_cm-1": 724, "symmetry": "Bu (⊥ b)", "relative_intensity": 50, "raman_active": false, "kinetic_energy": "O 93%", "motion": "stretches S–O antisymmetrically"}, {"frequency_cm-1": 727, "symmetry": "Au (∥ b)", "relative_intensity": 8, "raman_active": false, "kinetic_energy": "O 54%, S 46%", "motion": "stretches S–O symmetrically"}, {"frequency_cm-1": 727, "symmetry": "Bg", "relative_intensity": null, "raman_active": true, "kinetic_energy": "O 91%", "motion": "stretches S–O antisymmetrically"}, {"frequency_cm-1": 737, "symmetry": "Ag", "relative_intensity": null, "raman_active": true, "kinetic_energy": "O 54%, S 46%", "motion": "stretches S–O symmetrically"}, {"frequency_cm-1": 1042, "symmetry": "Bu (⊥ b)", "relative_intensity": 13, "raman_active": false, "kinetic_energy": "O 96%", "motion": "stretches S–O symmetrically"}, {"frequency_cm-1": 1042, "symmetry": "Bg", "relative_intensity": null, "raman_active": true, "kinetic_energy": "O 96%", "motion": "stretches S–O symmetrically"}, {"frequency_cm-1": 1095, "symmetry": "Au (∥ b)", "relative_intensity": 6, "raman_active": false, "kinetic_energy": "O 84%, S 16%", "motion": "stretches S–O symmetrically"}, {"frequency_cm-1": 1099, "symmetry": "Ag", "relative_intensity": null, "raman_active": true, "kinetic_energy": "O 84%, S 16%", "motion": "stretches S–O symmetrically"}, {"frequency_cm-1": 1232, "symmetry": "Ag", "relative_intensity": null, "raman_active": true, "kinetic_energy": "O 56%, S 44%", "motion": "stretches S–O antisymmetrically"}, {"frequency_cm-1": 1243, "symmetry": "Bu (⊥ b)", "relative_intensity": 100, "raman_active": false, "kinetic_energy": "O 55%, S 45%", "motion": "stretches S–O antisymmetrically"}, {"frequency_cm-1": 1244, "symmetry": "Au (∥ b)", "relative_intensity": 2, "raman_active": false, "kinetic_energy": "O 56%, S 44%", "motion": "stretches S–O antisymmetrically"}, {"frequency_cm-1": 1258, "symmetry": "Bg", "relative_intensity": null, "raman_active": true, "kinetic_energy": "O 55%, S 45%", "motion": "stretches S–O antisymmetrically"}, {"frequency_cm-1": 1280, "symmetry": "Bg", "relative_intensity": null, "raman_active": true, "kinetic_energy": "O 56%, S 44%", "motion": "stretches S–O antisymmetrically"}, {"frequency_cm-1": 1286, "symmetry": "Ag", "relative_intensity": null, "raman_active": true, "kinetic_energy": "O 54%, S 46%", "motion": "stretches S–O antisymmetrically"}, {"frequency_cm-1": 1289, "symmetry": "Au (∥ b)", "relative_intensity": 76, "raman_active": false, "kinetic_energy": "O 54%, S 46%", "motion": "stretches S–O antisymmetrically"}, {"frequency_cm-1": 1290, "symmetry": "Bu (⊥ b)", "relative_intensity": 15, "raman_active": false, "kinetic_energy": "O 55%, S 45%", "motion": "stretches S–O antisymmetrically"}]}, "structure": {"cell": {"a": 12.314, "b": 7.306, "c": 7.285, "beta": 93.42}, "sites": [["K", "8f", 0.147, 0.148, 0.3564], ["S", "8f", 0.1026, 0.3189, 0.8604], ["O", "4e", 0, 0.5757, 0.25], ["O", "8f", 0.057, 0.2113, 0.0046], ["O", "8f", 0.1523, 0.2054, 0.7246], ["O", "8f", 0.1682, 0.473, 0.9229]], "relaxed_in": "r²SCAN", "starting_structure": "a measured one from the Crystallography Open Database"}, "ground_state": {"method": "r²SCAN", "program": "dft", "energy_above_hull_meV_per_atom": 0, "magnetic_order": "none"}, "notes_on_the_results": {"notes": ["The Born charges, as means over directions and each element's atoms, are 1.26 for K, 3.26 for S and −1.29 for O. A line's dipole needn't follow from the mean Born charges, since their principal values run from −2.97 to −0.75 for O."]}, "run_times": {"this_property": ["r²SCAN DFPT Γ-point phonons, permittivity and Born charges with their ground state (22 atoms, 36 k-points, further k-points of its own for the field's response): 41 s on 16 vCPUs (AMD EPYC)."]}}